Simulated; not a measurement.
{"formula": "Pd5AgGa3", "space_group": "P6_3/mcm", "property": "relaxed structure and formation energy", "method": {"name": "r²SCAN", "program": "dft", "known_error": "On alloys and other crystals with few anions or none in our tests, it missed measured formation enthalpies by 0.05 eV per atom and volumes by 1.5% on average. Its competing phases and elements may have used any of our builds. Put on one zero, their energies agreed within 0.13 meV per atom in nine of ten, but about one magnetic run in fifty ended in another state."}, "notes": ["A learned potential took the relaxation's first steps, and DFT finished it. No distortion of lower symmetry was looked for, except any that an order of spins or orbitals brings, so the crystal may be unstable against one.", "The hull is built from a list of measured and predicted phases of these elements, in the same method. Most of those were relaxed by a learned potential and then loosely by DFT, which in a few left the potential's cell as it was.", "In our tests the cohesive energies of 22 transition metals missed by 0.4 eV per atom on average, and a compound carries its elements' errors in proportion.", "The states at the Fermi level are averaged over about 0.1 eV.", "A label such as Pd1 counts that element's sites, in the structure's order.", "The formation energy is relative to fcc Pd (ferromagnetic in r²SCAN, unlike the real metal; the moments lower that metal by about 10 meV per Pd atom), fcc Ag and α-Ga.", "Our list of phases has no other structure of this formula, so none was compared."], "structure": {"cell": {"a": 7.502, "c": 5.52}, "sites": [["Pd", "4d", "1/3", "2/3", 0], ["Pd", "6g", 0.3183, 0, 0.25], ["Ag", "2b", 0, 0, 0], ["Ga", "6g", 0.6459, 0, 0.25]], "relaxed_in": "r²SCAN", "before_relaxation": {"source": "a calculated one from the Alexandria database", "space_group": "P6_3/mcm", "cell": {"a": 7.561, "c": 5.604}, "sites": [["Pd", "4d", "1/3", "2/3", 0], ["Pd", "6g", 0.3194, 0, 0.25], ["Ag", "2b", 0, 0, 0], ["Ga", "6g", 0.6473, 0, 0.25]]}}, "values": {"formation_energy_eV_per_atom": -0.518, "energy_above_hull_meV_per_atom": 57, "cohesive_energy_eV_per_atom": 4.06, "band_gap_eV": 0.0, "states_at_fermi_level_per_eV_per_atom": 0.34, "unenhanced_sommerfeld_coefficient_mJ_per_K2_per_mol_of_atoms": 0.79, "density_g_per_cm3": 10.48, "volume_Å3_per_atom": 14.94, "magnetic_order": "none", "dimensions_of_bonding": 3, "is_polar": false, "nearest_neighbours_Å": {"Pd–Ga": 2.46, "Pd–Ag": 2.76, "Pd–Pd": 2.76}, "neighbours": {"Pd1": "8 Pd (2 at 2.76 and 6 at 2.91 Å) and 6 Ga at 2.79 Å", "Pd2": "5 Ga (1 at 2.46, 2 at 2.53 and 2 at 2.77 Å), 2 Ag at 2.76 Å and 4 Pd at 2.91 Å", "Ag": "6 Pd at 2.76 Å, 2 Ag at 2.76 Å and 6 Ga at 2.99 Å", "Ga": "9 Pd at 2.46 to 2.79 Å and 2 Ag at 2.99 Å"}, "shortest_distances_of_other_pairs_Å": {"Ga–Ga": 3.52}, "lowest_mixture_of_other_formulas": [{"formula": "Pd2Ga", "space_group": "Pnma", "share_of_atoms": 0.667, "formation_energy_eV_per_atom": -0.645, "structure_is_from": "the Materials Project"}, {"formula": "PdGa", "space_group": "P2_13", "share_of_atoms": 0.222, "formation_energy_eV_per_atom": -0.656, "structure_is_from": "the Materials Project"}, {"formula": "Ag", "share_of_atoms": 0.111}], "energy_above_that_mixture_meV_per_atom": 57}, "notes_on_the_results": {"notes": ["No lower state came from starting with parallel spins."]}, "run_times": {"relaxation_and_ground_state": ["The learned potential PET-MAD, first guess at the structure, which DFT may not use (18 atoms): 15 s on 4 vCPUs (AMD EPYC).", "r²SCAN single point, 5 runs (18 atoms): from 18 s (175 k-points, light settings) to 41 s (441 k-points) on 4 vCPUs (Intel Xeon), summing to 2.5 min.", "r²SCAN relaxation (18 atoms, 175 k-points, 5 steps): 19 s on 16 vCPUs (Intel Xeon).", "r²SCAN single point with band energies (18 atoms, 189 k-points, bands at 96 k-points): 35 s on 16 vCPUs (Intel Xeon).", "Together these used 25 vCPU-minutes."]}}